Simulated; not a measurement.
{"formula": "PrRh3B", "space_group": "Pm-3m", "property": "magnetic moments under pressure", "method": {"name": "r²SCAN, from cells of slightly less and more volume with the shape and atoms relaxed, at 0 K", "program": "our DFT code", "known_error": "In our tests of r²SCAN on three strongly magnetic metals, the net moment's fall with pressure was within 12% of the measured one in two of them, but three times too small in YFe₂, and in 29 crystals whose d ln m/d ln V was 1 or more, another meta-GGA found no magnetic order in half, and typically differed by a factor of two in the rest; none of those tests used our PAW files with 4f in the core."}, "notes": ["The remaining notes are on the crystal's structure and ground state.", "Pr is calculated as trivalent, with its 4f electrons held in the core, so their moment and levels are left out. Its PAW file is pslibrary's, regenerated with an added f projector that was set by agreement with VASP."], "caution": "The crystal's structure or ground state is in some doubt; see the notes after the results.", "structure": {"cell": {"a": 4.246}, "sites": [["Pr", "1a", 0, 0, 0], ["Rh", "3c", 0, 0.5, 0.5], ["B", "1b", 0.5, 0.5, 0.5]], "relaxed_in": "r²SCAN", "starting_structure": "a measured one from the Crystallography Open Database"}, "values": {"log_moment_slope_with_log_volume": 4.8, "hydrostatic_bulk_modulus_GPa": 181}, "ground_state": {"method": "r²SCAN", "program": "our DFT code", "energy_above_hull_meV_per_atom": 0, "magnetic_order_without_4f_moments": "ferromagnetic", "kind_of_order_is_decided_in_this_method": false}, "notes_on_the_results": {"notes": ["With 2% less and more volume (steps of 0.02 in ln V), and the shape and atoms relaxed, in the same magnetic order, the pressure changes by +3.78 and −3.45 GPa, which is a bulk modulus of 181 GPa.", "The integral of the spin density's size, which is 0.18 μB per atom, changes by −11.00% when squeezed and by +8.19% when stretched, so d ln m/d ln V is 4.80. The net moment changes by −0.062 and +0.043 μB per formula unit.", "The remaining notes are on the crystal's structure and ground state.", "The magnetic order is undecided, since the lowest states are too close to rank with confidence. DFT often gives a metal weak moments, outside its 4f shells, that the real one lacks, so this one's may not be real."]}, "run_times": {"this_property": ["Our DFT code, r²SCAN relaxation in a fixed cell, 3 runs (5 atoms, 1,024 k-points, spin-polarised, 1 step): 9 to 17 s each on 4 vCPUs (AMD EPYC), summing to 35 s."]}}